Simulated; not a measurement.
{"conductor": "TiN (rock salt)", "boundary": "Σ3 (22-1)/(001)[1-10] asymmetric tilt boundary", "disorientation_deg": 60.0, "series": ["The resistance of grain boundaries in TiN (rock salt): the misorientation of the (111) twin, on other planes through [1-10]", "The resistance of the Σ3 (22-1)/(001)[1-10] asymmetric tilt boundary in cubic conductors"], "method": "Landauer transmission at zero bias between two semi-infinite perfect crystals, from plane-wave PAW DFT in our DFT code, in r²SCAN, PBEsol and LAK (the meta-GGA of Lebeda, Aschebrock and Kümmel), all on one structure. The junction's potential comes from a slab of 134 atoms, with about 15 Å or more of each crystal, k-points that span 57 Å or more, Fermi–Dirac occupations at 300 K and no search for lower electronic states. Each crystal's potential comes from a bulk run of its own. The plane waves fade out smoothly around 510 eV in r²SCAN, 480 eV in PBEsol and 570 eV in LAK. The conductance per area, G, is averaged over the electrons' energies at 300 K, with the atoms at rest, and is summed over 420 inequivalent k-points in r²SCAN, which the program refined. With G₁ and G₂ the perfect crystals' ballistic conductances, the specific resistance is 1/G − (1/G₁ + 1/G₂)/2, a formula that takes the arriving electrons' directions to be randomised. 1 fΩ m² is 10⁻¹⁵ Ω m². In r²SCAN, PBEsol and LAK we left out the program's second self-consistent run, at 300 K and on refined k-points.", "structure_found_by": "The clean boundary is flat, ordered and at 0 K. 1,499 trials on interatomic potentials, ranked by the learned potential PET-MAD, proposed its forms, at the crystal's own composition. r²SCAN relaxed the best in a periodic bicrystal, whose boundaries are about 13 Å apart, and this is the lowest that ended soundly, or the simplest that ties with it. It was then set between two perfect crystals at r²SCAN's lattice, which were held at the offset of that bicrystal's grains, and r²SCAN relaxed the 18 Å between them again, in a slab with about 7 Å or more of each.", "tests": "On 15 ordered grain boundaries in 11 conductors, 25 Å of each crystal in the slab changed the resistance by at most 0.5%. Relaxing a region about 10 Å thicker around each of those boundaries changed its resistance by at most 2%. As a second code, SIESTA with TBtrans repeated 200 of our smaller ordered boundaries in PBEsol, on the same structures and by the same formula. Of those, 95 had a guest, and 183 were drawn at random. It gave no result on 2 more. Our DFT code's whole resistance differed from SIESTA's by a median 1.3%, and by at most 20%.", "lab_check": "We found no usable measurement of the resistance of a boundary or fault in such a compound. On elemental metals' clean boundaries this method missed its lab check, as in earlier studies, since real polycrystals resisted up to several times as much.", "doubts": ["Some of these results are doubtful; see the notes after them."], "results": {"r²SCAN": {"specific_resistance_fOhm_m2": 1.57, "conductance_per_fOhm_m2": 0.4166, "perfect_crystal's_ballistic_conductance_per_fOhm_m2": {"lower grain": 1.3, "upper grain": 1.13}, "percent_of_channels_reflected": {"lower grain": 68.0, "upper grain": 63.0}, "percent_that_must_reflect_for_want_of_a_channel_at_the_same_wavevector_of_this_cell": {"lower grain": 22.0, "upper grain": 10.0}, "program's_estimate_of_the_k_sum's_error_in_the_conductance_percent": 0.6}, "PBEsol": {"specific_resistance_fOhm_m2": 1.58, "conductance_per_fOhm_m2": 0.4156, "perfect_crystal's_ballistic_conductance_per_fOhm_m2": {"lower grain": 1.3, "upper grain": 1.12}, "percent_of_channels_reflected": {"lower grain": 68.1, "upper grain": 62.9}, "percent_that_must_reflect_for_want_of_a_channel_at_the_same_wavevector_of_this_cell": {"lower grain": 22.0, "upper grain": 9.0}, "program's_estimate_of_the_k_sum's_error_in_the_conductance_percent": 0.6}, "LAK": {"specific_resistance_fOhm_m2": 1.57, "conductance_per_fOhm_m2": 0.4182, "perfect_crystal's_ballistic_conductance_per_fOhm_m2": {"lower grain": 1.3, "upper grain": 1.13}, "percent_of_channels_reflected": {"lower grain": 67.9, "upper grain": 63.0}, "percent_that_must_reflect_for_want_of_a_channel_at_the_same_wavevector_of_this_cell": {"lower grain": 22.0, "upper grain": 10.0}, "program's_estimate_of_the_k_sum's_error_in_the_conductance_percent": 0.7}}, "range_across_methods_as_percent_of_their_mean": 0.7, "resistivity_that_one_such_boundary_across_a_line_every_10_nm_would_add_uOhm_cm": {"r²SCAN": 15.7, "PBEsol": 15.8, "LAK": 15.7}, "copper_calculated_likewise": {"boundary": "Σ5 (210)[001] symmetric tilt boundary", "specific_resistance_fOhm_m2": {"r²SCAN": 0.142, "PBEsol": 0.14, "LAK": 0.146}, "this_boundary's_over_that": {"r²SCAN": 11, "PBEsol": 11, "LAK": 11}}, "the_boundary": {"about": "In r²SCAN, for the clean boundary in the periodic bicrystal. A bond joins unlike atoms within 2.64 Å. An atom is disturbed if its neighbours lie, as a root mean square, over a tenth of the shortest bond from their places in either grain.", "lattice_constants_A": [4.232, 4.232, 4.232], "energy_J_m2": 2.3, "excess_volume_A3_per_A2": 0.59, "repeat's_area_A2": 26.9, "the_boundary's_plane_is": "no mirror or glide plane", "disturbed_atoms_per_nm2": 52.1, "net_bonds_missing_per_nm2": 22.3, "shortest_distances_A": {"bicrystal": {"N–N": 2.86, "N–Ti": 1.97, "Ti–Ti": 2.87}, "bulk": {"N–N": 2.99, "N–Ti": 2.12, "Ti–Ti": 2.99}}}, "its_electrons": {"method": "r²SCAN", "percent_reflected_at_0.15_eV_below_the_Fermi_level_at_it_and_0.15_eV_above": [67, 66, 64], "least_and_most_Bader_charge_e": {"between_the_crystals": {"N": [-1.9, -1.6], "Ti": [1.44, 2.0]}, "in_the_lower_crystal": {"N": -1.83, "Ti": 1.84}}}, "structure": {"repeat_in_the_plane_A": [[2.9926, 0.0, 0.0], [0.0, 8.9778, 0.0]], "lower_crystal": {"fills_the_heights_below_A": 4.071, "vectors_A": [[-2.9926, 0.0, 0.0], [0.0, -8.9778, 0.0], [1.4963, -2.4938, 0.7054]], "atoms_A": [["Ti", 0.748, 5.736, 6.539], ["N", 0.748, 2.743, 8.655]]}, "atoms_between_A": [["N", 0.748, 8.726, 4.42], ["Ti", 2.244, 4.238, 4.42], ["N", 2.244, 6.231, 5.132], ["Ti", 0.748, 1.743, 5.127], ["N", 0.748, 3.744, 5.833], ["Ti", 2.244, 8.226, 5.835], ["N", 2.244, 1.252, 6.529], ["Ti", 0.748, 5.741, 6.551], ["Ti", 2.244, 3.256, 7.234], ["N", 0.748, 7.731, 7.251], ["Ti", 0.748, 0.751, 7.917], ["N", 2.244, 5.241, 7.962], ["N", 0.748, 2.743, 8.648], ["Ti", 2.244, 7.227, 8.662], ["N", 2.244, 0.246, 9.33], ["Ti", 0.748, 4.736, 9.376], ["Ti", 2.244, 2.214, 10.076], ["N", 0.748, 6.73, 10.106], ["Ti", 0.748, 8.73, 10.776], ["N", 2.244, 4.226, 10.788], ["N", 0.748, 1.718, 11.441], ["Ti", 2.244, 6.365, 11.619], ["Ti", 0.748, 3.79, 12.091], ["N", 2.244, 8.287, 12.101], ["Ti", 2.244, 1.198, 12.771], ["N", 0.748, 5.638, 12.771], ["Ti", 0.748, 5.583, 14.766], ["N", 2.244, 1.098, 14.829], ["N", 2.244, 4.122, 14.916], ["Ti", 0.748, 2.655, 14.941], ["N", 2.244, 7.095, 14.95], ["Ti", 0.748, 8.511, 14.943], ["Ti", 2.244, 1.103, 16.935], ["N", 0.748, 8.576, 16.971], ["N", 0.748, 2.6, 16.994], ["N", 0.748, 5.591, 17.006], ["Ti", 2.244, 4.111, 17.024], ["Ti", 2.244, 7.049, 17.039], ["N", 2.244, 1.1, 19.099], ["Ti", 0.748, 2.584, 19.131], ["Ti", 0.748, 8.594, 19.13], ["Ti", 0.748, 5.589, 19.149], ["N", 2.244, 7.086, 19.126], ["N", 2.244, 4.091, 19.128], ["N", 0.748, 2.596, 21.24], ["N", 0.748, 5.59, 21.255], ["N", 0.748, 8.586, 21.239], ["Ti", 2.244, 4.087, 21.23], ["Ti", 2.244, 7.094, 21.223], ["Ti", 2.244, 1.104, 21.234]], "upper_crystal": {"fills_the_heights_above_A": 22.292, "vectors_A": [[2.9926, 0.0, 0.0], [0.0, 2.9926, 0.0], [-1.4963, -1.4963, 2.1161]], "atoms_A": [["Ti", 2.244, 7.088, 17.002], ["N", 2.244, 4.095, 19.118]]}}, "notes_on_the_results": {"doubts": ["In the transmission's longer slab r²SCAN leaves a force of 0.19 eV/Å on a relaxed atom."]}, "run_times": ["r²SCAN relaxation between two leads, in our DFT code (88 atoms): 18 s on one H100.", "r²SCAN transmission in our DFT code (134 atoms): 1,337 s on 32 vCPUs (AMD EPYC 9755).", "PBEsol transmission in our DFT code (134 atoms): 1,252 s on 32 vCPUs (Intel Xeon).", "LAK transmission in our DFT code (134 atoms): 1,057 s on 32 vCPUs (Intel Xeon)."]}